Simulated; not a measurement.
{"formula": "SrY2Al9", "space_group": "R-3m", "property": "optical response and colour of a metal", "method": {"name": "r²SCAN", "program": "dft", "known_error": "In our tests on 21 metals, its reflectance near 633 nm missed the measured one by 4 percentage points in the median, but by 19 to 28 in copper, TiN and AuAl₂, and in an earlier test by 38 in VN."}, "notes": ["The spectrum is that of independent particles, without local fields or spin–orbit coupling. The free electrons' damping isn't calculated, but taken as 0.1 eV. The transitions between bands are smeared by 0.1 eV, and their lifetimes, which would smooth peaks and dips, are left out.", "A reflectance is a flat surface's at normal incidence, and the colour is that of its mirror reflection in daylight. They and ε are means over polarisations. The film is free-standing and has that mean ε, and the sunlight is AM1.5G. The sphere is far smaller than the wavelength, and a value for a range is a mean over photon energy. The dip is the lowest clear local minimum from 390 to 750 nm, and its place is only rough.", "The lowest plasmon is taken as the first energy at which ε₁ rises through zero with an ε₂ under 2, or under 5 if that zero is sharp. The strongest peak of energy loss can lie far higher. Over 8 eV ε₁ often grazes zero, so the plasmon can be many eV wide, and another zero could have counted. Its energy hasn't been tested against measurement."], "structure": {"cell": {"a": 5.652, "c": 26.322}, "sites": [["Sr", "3a", 0, 0, 0], ["Y", "6c", 0, 0, 0.1424], ["Al", "3b", 0, 0, 0.5], ["Al", "6c", 0, 0, 0.3361], ["Al", "18h", 0.1627, 0.8373, 0.2486]], "relaxed_in": "r²SCAN", "starting_structure": "a calculated one from the Alexandria database"}, "values": {"unscreened_plasma_energy_of_free_electrons_eV": 3.57, "least_unscreened_plasma_energy_over_polarisations_eV": 3.38, "polarisation_of_plasmon_and_onset": "none, as they are those of the mean ε", "lowest_plasmon_eV": 14.0, "interband_onset_eV": null, "reflectance_percent": {"450 nm": 62, "550 nm": 62, "633 nm": 67, "650 nm": 68}, "permittivity_at_633_nm": {"ε1": -12, "ε2": 27}, "dip_in_reflectance": {"wavelength_nm": 520, "reflectance_percent": 62}, "interband_ε2": {"0.5 eV": 122, "0.75 eV": 76, "1 eV": 53, "1.25 eV": 46, "1.5 eV": 40, "2 eV": 25, "3 eV": 18, "5 eV": 4.9}, "plasmonic_quality_−ε1/ε2_at_633_nm": 0.44, "colour_CIELAB": {"L*": 84, "a*": 3, "b*": 1, "C*": 3}, "sunlight_absorbed_by_an_opaque_piece_percent": 32, "daylight_through_a_10_nm_film_percent": 18, "width_of_hyperbolic_range_eV": 0.0, "absorption_of_a_small_sphere_in_water_um2_per_um3": {"400 to 700 nm": 11, "700 to 1350 nm": 3.3}, "mean_interband_ε2_from_800_to_2500_nm": 62}, "ground_state": {"method": "r²SCAN", "program": "dft", "energy_above_hull_meV_per_atom": 43, "magnetic_order": "none"}, "notes_on_the_results": {"notes": ["The free electrons' plasma energy is 3.57 eV (3.7 across c and 3.4 along c). With the transitions between bands, the lowest plasmon lies at 14.00 eV, where the mean ε₁ rises through zero and ε₂, with the free electrons' part, is 0.10.", "The mean ε₂ of the transitions between bands is already over 1 at 0.3 eV, the lowest energy that is looked at, so no onset is given. A clear window, in which it stays under 1 just above the plasmon, is looked for only where the plasmon lies under 5 eV.", "At 633 nm, depending on the polarisation, it reflects 66% across c and 69% along c, a contrast of 2 points by the unrounded values.", "The absorption of a small sphere of it in water has no strong, clear peak between 0.5 and 5 eV, but rises to 71 μm² per μm³ by 5 eV. The sphere's plasmon needs ε₁ near −3.5 and a small ε₂.", "From 0.47 eV to 0.61 eV, ε₁ is negative for one polarisation and positive for another. But to count as hyperbolic it has to be larger in size than ε₂ in both, and no such range is 0.05 eV wide. Within that stretch it comes nearest at 0.56 eV, where ε is −39 + 118i across c and 8.1 + 122i along c."]}, "run_times": {"this_property": ["r²SCAN single point with independent-particle optics (12 atoms, 256 k-points, 117 bands, k·p interpolation between the k-points): 64 s on 4 vCPUs (AMD EPYC)."]}}